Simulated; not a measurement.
{"formula": "Cs3Cd2PaO6", "space_group": "P-3m1", "property": "orbital make-up of the electronic states", "method": {"name": "r²SCAN, with Löwdin's projections of the states", "program": "our DFT code", "known_error": "In our tests on 61 crystals, our DFT code and VASP agreed within 0.05 eV on a centre and 1 point on a share nine times in ten, but another choice of orbitals often changes a share by 10 to 60% of itself, and typically moves a centre by 0.1 eV, or by 0.3 for an early metal's d and 0.7 for a metal's p."}, "notes": ["Our DFT code projects the states on free atoms' orbitals, made orthogonal by Löwdin's method, and our own script averages over energy, so counts and shares are approximate.", "A shell's centre is the mean energy of the middle 80% of its filled states, over all its element's atoms, and its marks are the means around their 10% and 90% points. Its count includes its share of the bonds, so a formally empty shell has one too.", "What a shell has below the lowest energy that is counted, as in the 2s bands of N, O and F, is left out, so its count can be short.", "In our tests against measurement (in arXiv:1505.05245 and arXiv:2007.11150), r²SCAN put the d states of Zn and Cd 1.6 to 3.2 eV too high.", "Energies are from the valence-band top, and states are counted down to −12 eV, or −17 for Cs 5p and Cd 4d. A shell may have gaps between its marks, so its centre is a mean and needn't be a level. Weight in a distant band can pull a mark far out, and the centre too.", "In reality the 5f states of Pa are much changed by spin–orbit coupling and by correlation, which are left out, so their figures are only a rough guide.", "The shares of the highest filled and the lowest empty state are means over any states that are degenerate with them. Those within 0.3 eV can differ, since a flatter band nearby can outweigh that state.", "The empty d shell of Cs isn't projected on, so the other atoms' shares take in part of that weight.", "The d shell of Pa is wide enough to take in part of the neighbours' states, so its weight in the filled states can be too high.", "These states are calculated without spin–orbit coupling, which would split Cs 5p.", "The remaining notes are on the crystal's structure and ground state.", "Few compounds of Pa have been made, so a missing competing phase is likelier than usual.", "Where empty 5f levels set the gap, that in r²SCAN can be far narrower than a hybrid functional's, and we haven't tested it against measurement."], "caution": "Some of these results are doubtful; see the notes after them.", "values": {"filled_shells": {"Cs 5p": {"electrons_per_atom": 5.9, "centre_eV": -8.02, "lower_mark_eV": -8.6, "upper_mark_eV": -7.2}, "Cd 4d": {"electrons_per_atom": 9.9, "centre_eV": -7.31, "lower_mark_eV": -7.7, "upper_mark_eV": -6.3}, "Pa 6d": {"electrons_per_atom": 1.7, "centre_eV": -2.62, "lower_mark_eV": -6.1, "upper_mark_eV": -1.7}, "Pa 5f": {"electrons_per_atom": 1.5, "centre_eV": -1.52, "lower_mark_eV": -2.8, "upper_mark_eV": -0.8}, "O 2p": {"electrons_per_atom": 5.0, "centre_eV": -1.61, "lower_mark_eV": -3.7, "upper_mark_eV": -0.4}}, "shares_within_0.3_eV_of_the_valence_band_top_percent": {"O 2p": 86, "Cd 4d": 6, "Pa 5f": 2, "the rest": 6}, "shares_within_0.3_eV_of_the_conduction_band_bottom_percent": {"O 2p": 11, "Pa 5f": 7, "Cd 4d": 1, "the rest": 81}, "shares_of_the_highest_filled_state_percent": {"O 2p": 86, "Cd 4d": 6, "Pa 5f": 1, "the rest": 6}, "shares_of_the_lowest_empty_state_percent": {"O 2p": 14, "Cd 4d": 2, "the rest": 84}}, "structure": {"cell": {"a": 6.562, "c": 7.713}, "sites": [["Cs", "1a", 0, 0, 0], ["Cs", "2d", "1/3", "2/3", 0.2672], ["Cd", "2d", "1/3", "2/3", 0.6979], ["Pa", "1b", 0, 0, 0.5], ["O", "6i", 0.1514, 0.8486, 0.6744]], "relaxed_in": "r²SCAN", "starting_structure": "a calculated one from the Alexandria database"}, "ground_state": {"method": "r²SCAN", "program": "our DFT code", "energy_above_hull_meV_per_atom": 76, "magnetic_order": "none"}, "notes_on_the_results": {"notes": ["The highest energy at which Cs 5p holds most of the states is −7.59 eV, with no empty range between that and the next filled states.", "The rest of the states lies in shells that aren't named, such as most elements' outer s, or in no orbital, as between the atoms. At the conduction-band bottom it is so large that the named shells are a poor description. Most metals' empty p shells aren't projected on, so their neighbours' counts and shares take in part of that weight."]}, "run_times": {"this_property": ["Our DFT code, r²SCAN single point with density of states (12 atoms, 100 k-points, 800-point k-mesh for the density of states): 12 s on 16 vCPUs (AMD EPYC)."]}}